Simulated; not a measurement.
{"formula": "Sr2PtSnO6", "space_group": "P2_1/c", "property": "orbital make-up of the electronic states", "method": {"name": "r²SCAN, with Löwdin's projections of the states", "program": "our DFT code", "known_error": "In our tests on 61 crystals, our DFT code and VASP agreed within 0.05 eV on a centre and 1 point on a share nine times in ten, but another choice of orbitals often changes a share by 10 to 60% of itself, and typically moves a centre by 0.1 eV, or by 0.3 for an early metal's d and 0.7 for a metal's p."}, "notes": ["Our DFT code projects the states on free atoms' orbitals, made orthogonal by Löwdin's method, and our own script averages over energy, so counts and shares are approximate.", "A shell's centre is the mean energy of the middle 80% of its filled states, over all its element's atoms, and its marks are the means around their 10% and 90% points. Its count includes its share of the bonds, so a formally empty shell has one too.", "What a shell has below the lowest energy that is counted, as in the 2s bands of N, O and F, is left out, so its count can be short.", "Energies are from the valence-band top, and states are counted down to −12 eV, or −17 for Sn 5s. A shell may have gaps between its marks, so its centre is a mean and needn't be a level. Weight in a distant band can pull a mark far out, and the centre too.", "The shares of the highest filled and the lowest empty state are means over any states that are degenerate with them. Those within 0.3 eV can differ, since a flatter band nearby can outweigh that state.", "The rest of the states lies in shells that aren't named, such as most elements' outer s, or in no orbital, as between the atoms. Most metals' empty p shells aren't projected on, so their neighbours' counts and shares take in part of that weight.", "The empty d shell of Sr is projected on for the shares, and not for the counts.", "The d shell of Sr is wide enough to take in part of the neighbours' states, so its weight in the filled states can be too high.", "These states are calculated without spin–orbit coupling, which would split Pt 5d and Sn 5p.", "The remaining notes are on the crystal's structure and ground state.", "In our tests on compounds of Rh, Ir, Pd, Pt or Au with oxygen or a halogen, the gap in r²SCAN was typically 30 to 50% narrower than HSE06's, which may itself be too wide."], "structure": {"cell": {"a": 5.677, "b": 5.655, "c": 9.794, "beta": 125.27}, "sites": [["Sr", "4e", 0.2429, 0.0323, 0.7491], ["Pt", "2a", 0, 0, 0], ["Sn", "2d", 0.5, 0, 0.5], ["O", "4e", 0.1748, 0.2162, 0.462], ["O", "4e", 0.2453, 0.7132, 0.4616], ["O", "4e", 0.3209, 0.0115, 0.2483]], "relaxed_in": "r²SCAN", "starting_structure": "a calculated one from the Alexandria database"}, "values": {"filled_shells": {"Pt 5d": {"electrons_per_atom": 7.6, "centre_eV": -3.74, "lower_mark_eV": -6.4, "upper_mark_eV": -0.4}, "Sn 5s": {"electrons_per_atom": 0.6, "centre_eV": -7.73, "lower_mark_eV": -8.4, "upper_mark_eV": -3.4}, "Sn 5p": {"electrons_per_atom": 0.9, "centre_eV": -5.01, "lower_mark_eV": -6.6, "upper_mark_eV": -2.0}, "O 2p": {"electrons_per_atom": 5.1, "centre_eV": -2.98, "lower_mark_eV": -6.1, "upper_mark_eV": -1.0}}, "shares_within_0.3_eV_of_the_valence_band_top_percent": {"O 2p": 59, "Pt 5d": 37, "Sr 4d": 2, "the rest": 2}, "shares_within_0.3_eV_of_the_conduction_band_bottom_percent": {"Pt 5d": 40, "O 2p": 33, "Sn 5s": 11, "Sr 4d": 1, "Sn 5p": 1, "the rest": 13}, "shares_of_the_highest_filled_state_percent": {"O 2p": 60, "Pt 5d": 37, "Sr 4d": 2, "the rest": 1}, "shares_of_the_lowest_empty_state_percent": {"Pt 5d": 40, "O 2p": 35, "Sn 5s": 12, "Sr 4d": 1, "the rest": 12}}, "ground_state": {"method": "r²SCAN", "program": "our DFT code", "energy_above_hull_meV_per_atom": 31, "magnetic_order": "none"}, "run_times": {"this_property": ["Our DFT code, r²SCAN single point with density of states, 2 runs (20 atoms, 100 k-points, 700-point k-mesh for the density of states): 38 to 48 s each on 16 vCPUs (AMD EPYC).", "Of these, the runs added for the analysis of the shells (methods run: r²SCAN) used 10 vCPU-minutes.", "Of these, the runs added for the analysis of the band edges (methods run: r²SCAN) used 13 vCPU-minutes.", "A calculation may also rest on runs that weren't added for it."]}}